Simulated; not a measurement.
{"formula": "K2LaCeO4", "space_group": "P2/m", "property": "magnetic ground state among collinear orders", "method": {"name": "r²SCAN+U (U = 1 eV on Ce)", "program": "dft", "known_error": "On oxides and halides of Ce and uranium we have tested it on only two measured magnets, which are too few to give its error."}, "notes": ["The moments are spins alone, and a site's is that within a sphere whose radius is about 0.4 of its atom's shortest bond.", "The electrons with a U may settle in several states, and this is the lowest that a search found in this cell. The moment on Ce is the spin alone, without the orbital moment, which opposes the spin and is usually larger.", "In our tests on UO₂, CeO₂ and CeF₃, the gap in r²SCAN+U was about 1 to 3 eV too narrow (against the measured gaps in Chen and Kaltsoyannis, J. Phys. Chem. C 126, 11426, 2022; Lukens et al., Chemical Science, 2023; and Itoh et al., Journal of Luminescence, 2009)."], "caution": "Some of these results are doubtful; see the notes after them.", "structure": {"cell": {"a": 6.388, "b": 3.689, "c": 6.57, "beta": 108.93}, "sites": [["K", "1a", 0, 0, 0], ["K", "1e", 0.5, 0.5, 0], ["La", "1f", 0, 0.5, 0.5], ["Ce", "1g", 0.5, 0, 0.5], ["O", "2m", 0.2341, 0, 0.6927], ["O", "2n", 0.2719, 0.5, 0.3073]], "relaxed_in": "r²SCAN+U (U = 1 eV on Ce)", "starting_structure": "a calculated one from the Alexandria database"}, "values": {"magnetic_order": "antiferromagnetic", "kind_of_order_is_decided_in_this_method": true, "net_moment_μB_per_formula_unit": 0.0, "site_moments_μB": {"Ce": [0.93, -0.93]}, "list_of_orders": [{"order": "the ground state's order (spins opposed in all of the Ce–Ce pairs at 3.69 Å, none at 6.39 Å and all at 6.57 Å)", "energy_meV_per_magnetic_atom": -0.6}, {"order": "spins opposed in all of the Ce–Ce pairs at 3.69 Å, none at 6.39 Å and none at 6.57 Å", "energy_meV_per_magnetic_atom": -0.5}, {"order": "spins opposed in all of the Ce–Ce pairs at 3.69 Å, all at 6.39 Å and all at 6.57 Å", "energy_meV_per_magnetic_atom": -0.4}, {"order": "spins opposed in all of the Ce–Ce pairs at 3.69 Å, all at 6.39 Å and none at 6.57 Å", "energy_meV_per_magnetic_atom": -0.4}, {"order": "parallel spins", "energy_meV_per_magnetic_atom": 0}]}, "ground_state": {"method": "r²SCAN+U", "program": "dft", "energy_above_hull_meV_per_atom": 0}, "notes_on_the_results": {"notes": ["By their coarse meshes of k-points, the list's energies can be several meV off.", "The lowest orders that were compared lie within 1 meV per magnetic atom of each other, so in this method the crystal would order only below about 10 K, if at all, unless other pairs of spins couple more strongly.", "Spins are opposed in all of the Ce–Ce pairs at 3.69 Å. The spins form alternating (011) layers, 3.2 Å apart.", "This is the lowest state found from ten collinear starts. The list's distances and energies, per Ce, are from rougher runs with fewer k-points, on the structure relaxed from parallel spins. With the full k-points, and relaxed only where that promised a gain, this state lies 0.5 meV per Ce below parallel spins. Relaxing this order promised next to no gain, so its structure is the one to which the parallel start relaxed. The list leaves out further states, from −0.2 up."]}}